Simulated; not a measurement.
{"formula": "Ti2Pd5Cu", "space_group": "I4/mmm", "property": "relaxed structure and formation energy", "method": {"name": "r²SCAN", "program": "dft", "known_error": "On alloys and other crystals with few anions or none in our tests, it missed measured formation enthalpies by 0.05 eV per atom and volumes by 1.5% on average. Its competing phases and elements may have used any of our builds. Put on one zero, their energies agreed within 0.13 meV per atom in nine of ten, but about one magnetic run in fifty ended in another state."}, "notes": ["A learned potential took the relaxation's first steps, and DFT finished it. No distortion of lower symmetry was looked for, except any that an order of spins or orbitals brings, so the crystal may be unstable against one.", "The hull is built from a list of measured and predicted phases of these elements, in the same method. Most of those were relaxed by a learned potential and then loosely by DFT, which in a few left the potential's cell as it was.", "In our tests the cohesive energies of 22 transition metals missed by 0.4 eV per atom on average, and a compound carries its elements' errors in proportion.", "The states at the Fermi level are averaged over about 0.1 eV.", "A label such as Pd1 counts that element's sites, in the structure's order.", "The formation energy is relative to ω-Ti (lower in r²SCAN than its usual form), fcc Pd (ferromagnetic in r²SCAN, unlike the real metal; the moments lower that metal by about 10 meV per Pd atom) and fcc Cu.", "Our list of phases has no other structure of this formula, so none was compared.", "r²SCAN can give a metal moments that are too large, or that the real one lacks, and can choose the wrong order."], "caution": "Some of these results are doubtful; see the notes after them.", "values": {"formation_energy_eV_per_atom": -0.523, "energy_above_hull_meV_per_atom": 73, "cohesive_energy_eV_per_atom": 4.74, "band_gap_eV": 0.0, "states_at_fermi_level_per_eV_per_atom": 0.64, "unenhanced_sommerfeld_coefficient_mJ_per_K2_per_mol_of_atoms": 1.51, "density_g_per_cm3": 9.89, "volume_Å3_per_atom": 14.51, "magnetic_order": "antiferromagnetic", "kind_of_order_is_decided_in_this_method": false, "net_moment_μB_per_formula_unit": 0.0, "dimensions_of_bonding": 3, "is_polar": false, "nearest_neighbours_Å": {"Pd–Cu": 2.72, "Pd–Pd": 2.72, "Ti–Pd": 2.72}, "neighbours": {"Ti": "10 Pd (8 at 2.72 and 2 at 2.78 Å) and 2 Cu at 2.78 Å [cuboctahedron]", "Pd1": "8 Pd at 2.72 Å and 4 Ti at 2.78 Å [cuboctahedron]", "Pd2": "2 Cu at 2.72 Å, 4 Ti at 2.72 Å and 6 Pd (2 at 2.72 and 4 at 2.78 Å) [cuboctahedron]", "Cu": "8 Pd at 2.72 Å and 4 Ti at 2.78 Å [cuboctahedron]"}, "shortest_distances_of_other_pairs_Å": {"Ti–Ti": 3.76}, "lowest_mixture_of_other_formulas": [{"formula": "TiPd3", "space_group": "P6_3/mmc", "share_of_atoms": 0.5, "formation_energy_eV_per_atom": -0.658, "structure_is_from": "the Materials Project"}, {"formula": "TiPd2Cu", "space_group": "I4/mmm", "share_of_atoms": 0.5, "formation_energy_eV_per_atom": -0.532, "structure_is_from": "Alexandria"}], "energy_above_that_mixture_meV_per_atom": 73}, "structure": {"cell": {"a": 5.554, "c": 7.528}, "sites": [["Ti", "4c", 0, 0.5, 0], ["Pd", "2a", 0, 0, 0], ["Pd", "8f", 0.25, 0.25, 0.25], ["Cu", "2b", 0, 0, 0.5]], "relaxed_in": "r²SCAN", "before_relaxation": {"source": "a calculated one from the Alexandria database", "space_group": "I4/mmm", "cell": {"a": 5.597, "c": 7.622}, "sites": [["Ti", "4c", 0, 0.5, 0], ["Pd", "2a", 0, 0, 0], ["Pd", "8f", 0.25, 0.25, 0.25], ["Cu", "2b", 0, 0, 0.5]]}}, "notes_on_the_results": {"notes": ["The magnetic order is undecided, since the lowest states are too close to rank with confidence."]}, "run_times": {"relaxation_and_ground_state": ["The learned potential PET-MAD, first guess at the structure, which DFT may not use (8 atoms): 16 s on 4 vCPUs (Intel Xeon).", "r²SCAN single point, 6 runs (8 atoms): from 6 s (75 k-points, spin-polarised) to 22 s (9×9×9 k-mesh, spin-polarised) on 4 vCPUs (AMD EPYC), summing to 72 s.", "r²SCAN single point, 4 runs (spin-polarised): from 11 s (8 atoms, 9×9×9 k-mesh) to 28 s (32 atoms, 96 k-points, light settings) on 16 vCPUs (AMD EPYC), summing to 66 s.", "r²SCAN relaxation, 2 runs (8 atoms, spin-polarised): 9 s (7×7×7 k-mesh, 5 steps) and 21 s (9×9×9 k-mesh, 4 steps) on 16 vCPUs (AMD EPYC).", "r²SCAN single point, 2 runs (16 atoms, 192 k-points, spin-polarised, light settings): 69 s to 3.1 min each on 4 vCPUs (AMD EPYC).", "r²SCAN single point with band energies (8 atoms, 9×9×9 k-mesh, bands at 280 k-points, spin-polarised): 25 s on 16 vCPUs (AMD EPYC).", "Together these used 55 vCPU-minutes."]}}